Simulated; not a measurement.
{"formula": "Ca3PN", "space_group": "Pm-3m", "property": "relaxed structure and formation energy", "method": {"name": "r²SCAN", "program": "dft", "known_error": "On compounds other than oxides and halides in our tests, it missed measured formation enthalpies by 0.06 eV per atom and volumes by 1.6% on average. Its competing phases and elements may have used one too. Put on one zero, their energies agreed within 0.13 meV per atom in nine of ten, but about one magnetic run in fifty ended in another state."}, "notes": ["A learned potential took the relaxation's first steps, and DFT finished it. No distortion of lower symmetry was looked for, except any that an order of spins or orbitals brings, so the crystal may be unstable against one.", "The hull is built from a list of measured and predicted phases of these elements, in the same method. Most of those were relaxed by a learned potential and then loosely by DFT, which in a few left the potential's cell as it was.", "The formation energy is relative to fcc Ca, black P (measured enthalpies usually start from red P or else from white P, which lies higher) and N₂ molecules.", "A real form can lie above another if it is made at high pressure or temperature. DFT can also misrank two forms, as r²SCAN puts rutile above anatase, and hcp Co above bcc.", "The gap in r²SCAN is typically 20 to 30% too narrow, by our tests."], "structure": {"cell": {"a": 4.699}, "sites": [["Ca", "3c", 0, 0.5, 0.5], ["P", "1a", 0, 0, 0], ["N", "1b", 0.5, 0.5, 0.5]], "relaxed_in": "r²SCAN", "before_relaxation": {"source": "a calculated one from the Materials Project", "space_group": "Pm-3m", "cell": {"a": 4.712}, "sites": [["Ca", "3c", 0, 0.5, 0.5], ["P", "1a", 0, 0, 0], ["N", "1b", 0.5, 0.5, 0.5]]}}, "values": {"formation_energy_eV_per_atom": -1.22, "energy_above_hull_meV_per_atom": 28, "cohesive_energy_eV_per_atom": 4.1, "band_gap_eV": 1.14, "gap_is_direct": true, "least_direct_gap_eV": 1.14, "density_g_per_cm3": 2.64, "volume_Å3_per_atom": 20.75, "magnetic_order": "none", "dimensions_of_bonding": 3, "is_polar": false, "nearest_neighbours_Å": {"Ca–N": 2.35, "Ca–P": 3.32}, "neighbours": {"Ca": "2 N at 2.35 Å (180° apart), 8 Ca at 3.32 Å and 4 P at 3.32 Å [CaN₂P₄ octahedron, uneven bonds]", "P": "12 Ca at 3.32 Å", "N": "6 Ca at 2.35 Å"}, "lowest_mixture_of_other_formulas": [{"formula": "Ca3N2", "space_group": "Ia-3", "share_of_atoms": 0.5, "formation_energy_eV_per_atom": -0.953, "structure_is_from": "the Materials Project"}, {"formula": "Ca3P2", "space_group": "C2/m", "share_of_atoms": 0.5, "formation_energy_eV_per_atom": -1.334, "structure_is_from": "OQMD"}], "energy_above_that_mixture_meV_per_atom": -76}, "measured": ["Measured: volume 21.16 Å³/atom (diffraction)."], "notes_on_the_results": {"notes": ["Through its 4 P and 2 N, Ca shares faces with 8 Ca, edges with 4 Ca, and corners with 22 Ca (Ca–N/P–Ca 120 to 180°).", "The crystal lies 28 meV per atom above another structure of this formula, one built by analogy with a form of Ca₃AsN, in space group Pnma. That structure has a formation energy of −1.247 eV per atom and 20.8 Å³ per atom, and is listed with 20 atoms in its primitive cell. On its own mesh of k-points, that structure's gap is 1.6 eV in r²SCAN.", "The relaxed crystal is itself among the listed phases, one from the Materials Project, and the Materials Project or the COD lists a sample in its space group.", "No moments survive from a start with parallel spins.", "The band gap is direct, at Γ."]}, "run_times": {"relaxation_and_ground_state": ["r²SCAN single point (5 atoms, 5×5×5 k-mesh, spin-polarised): 4 s on 4 vCPUs (Intel Xeon 6975P-C).", "r²SCAN relaxation, 2 runs (5 atoms, 4 steps): 5 s (500 k-points) and 6 s (5×5×5 k-mesh) on 4 vCPUs.", "r²SCAN single point with band energies, 2 runs (5 atoms, 5×5×5 k-mesh): 2 s (bands at 2 k-points) and 4 s (bands at 36 k-points) on 4 vCPUs (AMD EPYC 9R45).", "Together these used 84 vCPU-seconds."]}}